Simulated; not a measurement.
{"formula": "LiH6I", "space_group": "Immm", "property": "effective masses", "method": {"name": "r²SCAN+rVV10 without spin–orbit coupling or phonons, as the bare bands' conductivity masses, averaged over each edge's carriers at 300 K", "program": "The DFT code and BoltzTraP2 26.3.1", "known_error": "In our tests against HSE06 with spin–orbit coupling, r²SCAN's mean masses were 8% off for the electrons of 12 semiconductors and 13% off for the holes of nine, which were mostly too light."}, "notes": ["The layers lie in the ab plane.", "A carrier's mass is the harmonic mean over directions.", "The distance to the next band is the least at one k-point, among the states within 0.1 eV of the edge.", "Spin–orbit coupling on its heavy atoms can change the masses markedly.", "Coordinates of k are in the reciprocal axes of the conventional cell.", "The remaining notes are on the crystal's structure and ground state.", "The gap in r²SCAN+rVV10 is typically 20 to 30% too narrow, by our tests.", "With spin–orbit coupling a gap in r²SCAN+rVV10 is usually too narrow, so it needn't be nearer the real one than the gap without."], "caution": "Some of these results are doubtful; see the notes after them.", "values": {"electron_mass_mₑ": 0.96, "electron_masses_by_direction_mₑ": {"along b": 0.53, "along c": 1.4, "along a": 1.9}, "electron_mass_within_layers_mₑ": 0.83, "electron_density_of_states_mass_mₑ": 4.1, "effective_density_of_conduction_states_at_300_K_per_cm3": 2.1e+20, "conduction_bottom_at": "zone-boundary point k = (0.5, 0.5, 0.5)", "distance_to_the_next_conduction_band_eV": 0.54, "hole_mass_mₑ": 2.0, "hole_masses_by_direction_mₑ": {"along a": 0.79, "along b": 5.4, "along c": 37}, "hole_mass_within_layers_mₑ": 1.4, "hole_density_of_states_mass_mₑ": 6.3, "effective_density_of_valence_states_at_300_K_per_cm3": 4e+20, "valence_top_at": "near k = (0, 0.44, 0.01)", "distance_to_the_next_valence_band_eV": 0.06}, "structure": {"cell": {"a": 4.804, "b": 5.363, "c": 9.943}, "sites": [["Li", "2a", 0, 0, 0], ["H", "4h", 0, 0.4296, 0.5], ["H", "8l", 0, 0.07, 0.2127], ["I", "2d", 0.5, 0, 0.5]], "relaxed_in": "r²SCAN+rVV10", "starting_structure": "a calculated one from the Alexandria database"}, "ground_state": {"method": "r²SCAN+rVV10", "program": "dft", "energy_above_hull_meV_per_atom": 70, "magnetic_order": "none"}, "notes_on_the_results": {"notes": ["HSE06 puts the conduction bottom near k = (0.13, 0.62, 0), so the electrons' masses may differ from these."]}, "run_times": {"this_property": ["r²SCAN+rVV10 single point with band energies, 3 runs (8 atoms, 75 k-points): from 4 s (bands at 1 k-point) to 9 s (bands at 77 k-points) on 4 vCPUs (Intel Xeon), summing to 19 s.", "r²SCAN+rVV10 single point with band energies, 4 runs (8 atoms, 75 k-points): from 4 s to 11 s (both of those: bands at 320 k-points) on 16 vCPUs (Intel Xeon), summing to 28 s.", "BoltzTraP2, band interpolation and Boltzmann transport (8 atoms, 4 bands, 699 irreducible k-points): 39 s on 4 vCPUs (AMD EPYC).", "Together these used 11 vCPU-minutes."]}}